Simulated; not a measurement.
{"formula": "K3PaBr6", "space_group": "P2_1/c", "property": "orbital make-up of the electronic states", "method": {"name": "r²SCAN+rVV10, with Löwdin's projections of the states", "program": "our DFT code", "known_error": "In our tests on 61 crystals, our DFT code and VASP agreed within 0.05 eV on a centre and 1 point on a share nine times in ten, but another choice of orbitals often changes a share by 10 to 60% of itself, and typically moves a centre by 0.1 eV, or by 0.3 for an early metal's d and 0.7 for a metal's p."}, "notes": ["Our DFT code projects the states on free atoms' orbitals, made orthogonal by Löwdin's method, and our own script averages over energy, so counts and shares are approximate.", "A shell's centre is the mean energy of the middle 80% of its filled states, over all its element's atoms, and its marks are the means around their 10% and 90% points. Its count includes its share of the bonds, so a formally empty shell has one too.", "Energies are from the valence-band top, and states are counted down to −12 eV, or −17 for K 3p, Pa 6d and Br 4p. A shell may have gaps between its marks, so its centre is a mean and needn't be a level. Weight in a distant band can pull a mark far out, and the centre too.", "In reality the 5f states of Pa are much changed by spin–orbit coupling and by correlation, which are left out, so their figures are only a rough guide.", "The shares of the highest filled and the lowest empty state are means over any states that are degenerate with them. Those within 0.3 eV can differ, since a flatter band nearby can outweigh that state.", "The rest of the states lies in shells that aren't named, such as most elements' outer s, or in no orbital, as between the atoms. At the lowest empty state it is so large that the named shells are a poor description. Most metals' empty p shells aren't projected on, so their neighbours' counts and shares take in part of that weight.", "The d shell of Pa is wide enough to take in part of the neighbours' states, so its weight in the filled states can be too high.", "These states are calculated without spin–orbit coupling, which would split Br 4p.", "The remaining notes are on the crystal's structure and ground state.", "Few compounds of Pa have been made, so a missing competing phase is likelier than usual.", "A partly filled 5f shell has several states in r²SCAN, and a calculation can end in one that is up to 0.1 eV per atom above the lowest, with another gap and another ranking of the magnetic orders.", "r²SCAN puts the filled 5f levels of protactinium too high and the empty ones too low, so the real gap may be much wider than r²SCAN's, as it was by 1.5 to 2 eV in our tests of three dioxides.", "With spin–orbit coupling a gap in r²SCAN+rVV10 is usually too narrow, so it needn't be nearer the real one than the gap without.", "r²SCAN+rVV10 can choose the wrong magnetic order, or give one to a crystal that really has none."], "caution": "The crystal's structure or ground state is in some doubt; see the notes after the results.", "values": {"filled_shells": {"K 3p": {"electrons_per_atom": 5.8, "centre_eV": -15.96, "lower_mark_eV": -16.1, "upper_mark_eV": -15.8}, "Pa 6d": {"electrons_per_atom": 1.4, "centre_eV": -5.73, "lower_mark_eV": -6.0, "upper_mark_eV": -5.2}, "Pa 5f": {"electrons_per_atom": 2.3, "centre_eV": -0.36, "lower_mark_eV": -4.3, "upper_mark_eV": 0.0}, "Br 4p": {"electrons_per_atom": 5.5, "centre_eV": -5.17, "lower_mark_eV": -6.0, "upper_mark_eV": -4.6}}, "shares_within_0.3_eV_of_the_valence_band_top_percent": {"Pa 5f": 96, "Br 4p": 2, "the rest": 1}, "shares_within_0.3_eV_of_the_conduction_band_bottom_percent": {"Pa 5f": 48, "Pa 6d": 36, "Br 4p": 7, "the rest": 9}, "shares_of_the_highest_filled_state_percent": {"Pa 5f": 96, "Br 4p": 3, "the rest": 1}, "shares_of_the_lowest_empty_state_percent": {"Pa 6d": 5, "Br 4p": 1, "the rest": 94}, "other_spins_edge_below_the_valence_band_top_eV": 4.43, "other_spins_edge_above_the_conduction_band_bottom_eV": 0.08, "top_and_bottom_have_opposite_spins": false}, "structure": {"cell": {"a": 7.628, "b": 8.483, "c": 13.213, "beta": 122.35}, "sites": [["K", "2a", 0, 0, 0], ["K", "4e", 0.2011, 0.0952, 0.7416], ["Pa", "2d", 0.5, 0, 0.5], ["Br", "4e", 0.1245, 0.174, 0.439], ["Br", "4e", 0.2622, 0.7042, 0.4203], ["Br", "4e", 0.4098, 0.0617, 0.2586]], "relaxed_in": "r²SCAN+rVV10", "starting_structure": "a calculated one from the Alexandria database"}, "ground_state": {"method": "r²SCAN+rVV10", "program": "our DFT code", "energy_above_hull_meV_per_atom": 54, "magnetic_order": "ferromagnetic", "kind_of_order_is_decided_in_this_method": false}, "notes_on_the_results": {"notes": ["The highest energy at which K 3p holds most of the states is −15.72 eV, and the next band begins 9.35 eV above that.", "The remaining notes are on the crystal's structure and ground state.", "The ground state's moments on protactinium are the spins alone, without the orbital moments that spin–orbit coupling brings. The real moments on protactinium, and their order, may be quite different, or they may vanish.", "The magnetic order is undecided, since the lowest states are too close to rank with confidence. The spins lie 7.6 Å or more apart and hardly couple, so they would be paramagnetic at all but the lowest temperatures."]}, "run_times": {"this_property": ["Our DFT code, r²SCAN+rVV10 single point with density of states (20 atoms, 48 k-points, 280-point k-mesh for the density of states, spin-polarised): 4.2 min on 16 vCPUs (AMD EPYC)."]}}